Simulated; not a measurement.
{"material": "TiAl(101) on Ti₂N(110) (anti-rutile structure)", "family": "metal films on conducting carbides and nitrides", "design": {"metal": "TiAl(101)", "substrate": "Ti2N(110)"}, "interface": "TiAl(101) on Ti₂N(110) (anti-rutile structure)", "metal_structure": "L1₀", "model": "A clean film on a clean face, at 0 K. It is strained to a common cell with at least six of its atoms to a layer, and never to a smaller one or a multiple of that, even where the two lattices match, so it usually meets the face at many different sites. The work of adhesion is the work to part them, or twice the metal's surface energy if that is less. The contact angle follows from it by the Young–Dupré equation.", "method": "r²SCAN+rVV10 with PAW at 450 eV, in the DFT code. The learned potential PET-MAD searched for the face's reconstruction and the film's placing, and DFT relaxed the lowest that it found, with the ceramic's lower half held and the film's outer layers rigid. There is no dipole correction. Each material's crystal and surface energy, and an insulator's band edges, were calculated once beforehand, and aren't among this design's timed runs.", "check_against_measurements": {"summary": "The work of adhesion was compared with published wetting, mostly read at second hand (Samsonov 1980, Xiao 1996, Nicholas 1998, Frage 2002, and others). Nearly all is of liquid drops, whose works were divided by 0.78, the median ratio of the liquids' measured tensions to the calculated surface energies. Only six pairs on these crystals were scored, too few for a verdict. Changes between Ag, Cu, Co and Ni on TiN were 0.89 J/m² off, against 1.68 for predicting none. The one change of substrate was 2.7 J/m² off, against a single doubtful angle for Co on ZrN, so the least change is supported only for a change of metal. On TiN and TiC, Ag, Cu, Co and Sn came out 0.5 to 1.2 J/m² too high. Pairs that reacted in the laboratory or were disputed were left out, though some are allowed here, such as Co on TiC. The angle was not scored, and the height is unchecked. Those six are all on the rock salt structure. Two that were found later, Cu on Mo₂C and Ag on Ti₂SnC, were missed by 0.1 and 0.2 J/m². The second was calculated to wet fully, so its value is just twice silver's surface energy. The other structures are unchecked, as are films of Sb, Bi and compounds.", "properties": {"work of adhesion": {"bar": "missed, with an error in a change of 1.30 J/m² where at most 0.45 was allowed, on 4 independent changes where 8 were needed", "least_change_taken_as_resolved": "1.5 J/m²"}}}, "warnings": ["The film is perfectly ordered, and none of its elements is let gather at a face. Its contact angle is only formal."], "work_of_adhesion_J_per_m2": 3.04, "work_to_part_J_per_m2": 3.04, "work_to_part_before_sides_relax_J_per_m2": 3.99, "work_to_part_by_PET_MAD_J_per_m2": 2.56, "given_back_as_sides_relax_J_per_m2": {"film": 0.85, "ceramic": 0.11}, "contact_angle_degrees": 61, "metal_surface_energy_J_per_m2": 2.05, "ceramic_surface_energy_mean_of_both_faces_J_per_m2": 2.87, "first_layer_above_highest_ceramic_atom_angstrom": 1.85, "first_layer_to_nearest_ceramic_atom": {"Al–Ti": {"least_angstrom": 2.46, "mean_angstrom": 2.79, "film_atoms": 6, "film_atoms_near_the_least": 3, "near_means_within_angstrom": 0.35}, "Al–N": {"least_angstrom": 3.43, "mean_angstrom": 3.65, "film_atoms": 6, "film_atoms_near_the_least": 4, "near_means_within_angstrom": 0.35}, "Ti–Ti": {"least_angstrom": 2.6, "mean_angstrom": 2.76, "film_atoms": 6, "film_atoms_near_the_least": 6, "near_means_within_angstrom": 0.35}, "Ti–N": {"least_angstrom": 2.2, "mean_angstrom": 3.17, "film_atoms": 6, "film_atoms_near_the_least": 2, "near_means_within_angstrom": 0.35}}, "in_the_top_angstrom_of_a_cell_of_the_bare_face": "1 Ti", "area_angstrom2": 84.1, "film_principal_strains": [0.0291, -0.0161], "angle_as_laid_between_film_shortest_in_plane_bond_and_face_shortest_repeat_degrees": 24.8, "k_mesh": [4, 3, 1], "crystals": ["Ti₂N is indexed in P42/mnm, with a = 4.925 Å, c = 3.019 Å, as DFT relaxed it. It started from the Crystallography Open Database's entry 1100031, which PET-MAD relaxed first.", "TiAl is indexed in P4/mmm, with a = 2.806 Å, c = 4.057 Å, as DFT relaxed it. It started from the Materials Project's entry mp-1953, which PET-MAD relaxed first."], "structure_relaxed_by_PET_MAD": {"cell_angstrom": [[-6.965, 3.019, 0.0], [-6.965, -9.056, 0.0], [0.0, 0.0, 29.582]], "elements": ["Ti", "Ti", "Ti", "Ti", "N", "N", "N", "N", "Ti", "Ti", "Ti", "Ti", "Ti", "Ti", "Ti", "Ti", "N", "N", "N", "N", "Ti", "Ti", "Ti", "Ti", "Ti", "Ti", "Ti", "Ti", "Ti", "Ti", "Ti", "Ti", "Ti", "Ti", "Ti", "Ti", "N", "N", "N", "N", "N", "N", "N", "N", "Ti", "Ti", "Ti", "Ti", "Ti", "Ti", "Ti", "Ti", "N", "N", "N", "N", "Ti", "Ti", "Ti", "Ti", "Ti", "Ti", "Ti", "Ti", "N", "N", "N", "N", "Ti", "Ti", "Ti", "Ti", "Ti", "Ti", "Ti", "Ti", "Ti", "Ti", "Al", "Al", "Al", "Al", "Al", "Al", "Ti", "Ti", "Ti", "Ti", "Ti", "Ti", "Al", "Al", "Al", "Al", "Al", "Al", "Ti", "Ti", "Ti", "Ti", "Ti", "Ti", "Al", "Al", "Al", "Al", "Al", "Al", "Ti", "Ti", "Ti", "Ti", "Ti", "Ti", "Al", "Al", "Al", "Al", "Al", "Al"], "positions_angstrom": [[-10.447, -6.04, 5.5], [-10.447, -3.021, 5.5], [-3.482, -0.002, 5.5], [-3.482, -3.021, 5.5], [-10.449, -4.53, 6.791], [-10.449, -1.511, 6.791], [-3.484, 1.507, 6.791], [-3.484, -1.511, 6.791], [-12.555, -4.53, 6.793], [-5.59, -4.53, 6.793], [-5.59, 1.507, 6.793], [-5.59, -1.511, 6.793], [-8.343, -4.53, 6.791], [-8.343, -1.511, 6.791], [-8.343, -7.548, 6.791], [-1.378, -1.511, 6.791], [-6.966, -6.039, 6.722], [-6.966, -3.02, 6.722], [-6.966, 3.017, 6.722], [-6.966, -0.002, 6.722], [-10.448, -6.038, 8.202], [-10.448, -3.02, 8.202], [-3.483, -0.001, 8.202], [-3.483, -3.02, 8.202], [-6.966, -6.037, 8.864], [-6.966, -3.019, 8.864], [-0.001, -0.0, 8.864], [-6.966, -0.0, 8.864], [-9.032, -4.528, 10.272], [-9.032, -1.509, 10.272], [-9.032, -7.546, 10.272], [-2.067, -1.509, 10.272], [-11.863, -4.528, 10.272], [-4.898, -4.528, 10.272], [-4.898, 1.509, 10.272], [-4.898, -1.509, 10.272], [-6.965, -4.528, 10.272], [-6.965, -1.509, 10.272], [-6.965, -7.546, 10.272], [-6.965, 1.509, 10.272], [-10.447, -6.037, 10.272], [-10.447, -3.019, 10.272], [-3.482, 0.0, 10.272], [-3.482, -3.019, 10.272], [-6.954, -6.035, 11.722], [-6.984, -3.016, 11.721], [-6.959, 3.017, 11.68], [-6.967, 0.003, 11.679], [-10.437, -6.062, 12.324], [-10.435, -3.024, 12.328], [-3.478, -0.012, 12.335], [-3.476, -2.999, 12.338], [-10.418, -4.557, 13.724], [-10.472, -1.514, 13.754], [-3.449, 1.483, 13.713], [-3.504, -1.495, 13.755], [-12.513, -4.58, 13.812], [-5.582, -4.495, 13.706], [-5.576, 1.513, 13.956], [-5.616, -1.466, 13.777], [-8.333, -4.552, 13.79], [-8.382, -1.452, 13.824], [-8.298, -7.574, 13.774], [-1.383, -1.521, 13.96], [-6.916, -6.059, 13.885], [-6.993, -2.975, 13.893], [-6.953, 2.978, 13.73], [-6.975, 0.042, 13.723], [-10.367, -6.094, 15.055], [-10.446, -3.066, 15.067], [-3.461, 0.022, 15.089], [-3.613, -3.003, 15.084], [-9.808, 1.805, 17.314], [-13.483, -2.774, 16.017], [-8.684, -0.746, 17.055], [-11.086, 4.497, 17.266], [-12.183, -5.013, 17.036], [-14.304, -0.099, 16.043], [-15.251, -4.875, 16.838], [-11.687, -0.407, 17.376], [-6.96, 1.627, 17.022], [-16.181, -2.108, 17.168], [-10.503, -2.749, 17.528], [-12.593, 2.139, 16.835], [-13.68, -5.768, 19.346], [-10.14, -1.148, 19.586], [-12.495, 3.793, 19.421], [-14.814, -3.241, 19.317], [-15.943, -0.673, 19.492], [-11.323, 1.314, 19.525], [-9.577, 3.585, 19.458], [-13.105, -1.001, 19.46], [-8.387, 1.007, 19.458], [-17.72, -2.913, 19.457], [-11.97, -3.485, 19.504], [-14.192, 1.505, 19.336], [-8.175, 2.691, 21.774], [-11.658, -1.836, 21.774], [-13.979, 3.194, 21.774], [-16.301, -3.849, 21.774], [-17.462, -1.333, 21.774], [-12.818, 0.679, 21.774], [-11.077, 2.943, 21.774], [-14.56, -1.585, 21.774], [-9.916, 0.428, 21.774], [-19.203, -3.597, 21.774], [-13.399, -4.1, 21.774], [-15.72, 0.931, 21.774], [-9.678, 2.04, 24.082], [-13.16, -2.488, 24.082], [-8.517, -0.475, 24.082], [-10.838, 4.556, 24.082], [-11.999, -5.003, 24.082], [-14.321, 0.028, 24.082], [-14.901, -4.752, 24.082], [-11.419, -0.224, 24.082], [-6.776, 1.789, 24.082], [-16.062, -2.236, 24.082], [-10.258, -2.739, 24.082], [-12.58, 2.292, 24.082]]}, "structure_relaxed_by_DFT": {"cell_angstrom": [[-6.965, 3.019, 0.0], [-6.965, -9.056, 0.0], [0.0, 0.0, 29.582]], "elements": ["Ti", "Ti", "Ti", "Ti", "N", "N", "N", "N", "Ti", "Ti", "Ti", "Ti", "Ti", "Ti", "Ti", "Ti", "N", "N", "N", "N", "Ti", "Ti", "Ti", "Ti", "Ti", "Ti", "Ti", "Ti", "Ti", "Ti", "Ti", "Ti", "Ti", "Ti", "Ti", "Ti", "N", "N", "N", "N", "N", "N", "N", "N", "Ti", "Ti", "Ti", "Ti", "Ti", "Ti", "Ti", "Ti", "N", "N", "N", "N", "Ti", "Ti", "Ti", "Ti", "Ti", "Ti", "Ti", "Ti", "N", "N", "N", "N", "Ti", "Ti", "Ti", "Ti", "Ti", "Ti", "Ti", "Ti", "Ti", "Ti", "Al", "Al", "Al", "Al", "Al", "Al", "Ti", "Ti", "Ti", "Ti", "Ti", "Ti", "Al", "Al", "Al", "Al", "Al", "Al", "Ti", "Ti", "Ti", "Ti", "Ti", "Ti", "Al", "Al", "Al", "Al", "Al", "Al", "Ti", "Ti", "Ti", "Ti", "Ti", "Ti", "Al", "Al", "Al", "Al", "Al", "Al"], "positions_angstrom": [[-10.447, -6.04, 5.5], [-10.447, -3.021, 5.5], [-3.482, -0.002, 5.5], [-3.482, -3.021, 5.5], [-10.449, -4.53, 6.791], [-10.449, -1.511, 6.791], [-3.484, 1.507, 6.791], [-3.484, -1.511, 6.791], [-12.555, -4.53, 6.793], [-5.59, -4.53, 6.793], [-5.59, 1.507, 6.793], [-5.59, -1.511, 6.793], [-8.343, -4.53, 6.791], [-8.343, -1.511, 6.791], [-8.343, -7.548, 6.791], [-1.378, -1.511, 6.791], [-6.966, -6.039, 6.722], [-6.966, -3.02, 6.722], [-6.966, 3.017, 6.722], [-6.966, -0.002, 6.722], [-10.448, -6.038, 8.202], [-10.448, -3.02, 8.202], [-3.483, -0.001, 8.202], [-3.483, -3.02, 8.202], [-6.966, -6.037, 8.864], [-6.966, -3.019, 8.864], [-0.001, -0.0, 8.864], [-6.966, -0.0, 8.864], [-9.032, -4.528, 10.272], [-9.032, -1.509, 10.272], [-9.032, -7.546, 10.272], [-2.067, -1.509, 10.272], [-11.863, -4.528, 10.272], [-4.898, -4.528, 10.272], [-4.898, 1.509, 10.272], [-4.898, -1.509, 10.272], [-6.965, -4.528, 10.272], [-6.965, -1.509, 10.272], [-6.965, -7.546, 10.272], [-6.965, 1.509, 10.272], [-10.447, -6.037, 10.272], [-10.447, -3.019, 10.272], [-3.482, 0.0, 10.272], [-3.482, -3.019, 10.272], [-6.956, -6.033, 11.715], [-6.982, -3.017, 11.723], [-6.963, 3.028, 11.677], [-6.973, -0.005, 11.676], [-10.441, -6.05, 12.322], [-10.439, -3.026, 12.327], [-3.476, -0.01, 12.322], [-3.472, -3.0, 12.333], [-10.414, -4.553, 13.706], [-10.478, -1.52, 13.732], [-3.445, 1.488, 13.684], [-3.508, -1.484, 13.719], [-12.527, -4.554, 13.831], [-5.585, -4.516, 13.736], [-5.582, 1.525, 13.943], [-5.628, -1.468, 13.794], [-8.33, -4.536, 13.794], [-8.379, -1.468, 13.836], [-8.29, -7.562, 13.783], [-1.373, -1.523, 14.003], [-6.934, -6.048, 13.884], [-6.981, -2.984, 13.884], [-6.958, 2.99, 13.763], [-6.972, 0.037, 13.754], [-10.405, -6.08, 15.031], [-10.453, -3.07, 15.05], [-3.464, 0.031, 15.046], [-3.553, -2.998, 15.03], [-9.792, 1.786, 17.23], [-13.504, -2.754, 16.085], [-8.652, -0.75, 16.959], [-11.08, 4.47, 17.219], [-12.188, -5.013, 16.922], [-14.25, -0.093, 16.059], [-15.258, -4.9, 16.754], [-11.615, -0.44, 17.286], [-6.952, 1.617, 16.962], [-16.179, -2.103, 17.102], [-10.455, -2.781, 17.498], [-12.584, 2.145, 16.77], [-13.698, -5.776, 19.264], [-10.134, -1.158, 19.538], [-12.497, 3.79, 19.363], [-14.835, -3.255, 19.23], [-15.928, -0.695, 19.445], [-11.312, 1.314, 19.454], [-9.575, 3.573, 19.383], [-13.089, -0.994, 19.343], [-8.38, 1.003, 19.37], [-17.719, -2.916, 19.378], [-11.975, -3.492, 19.43], [-14.199, 1.504, 19.26], [-8.185, 2.691, 21.685], [-11.668, -1.836, 21.685], [-13.989, 3.194, 21.685], [-16.311, -3.849, 21.685], [-17.472, -1.333, 21.685], [-12.828, 0.679, 21.685], [-11.087, 2.943, 21.685], [-14.57, -1.585, 21.685], [-9.926, 0.428, 21.685], [-19.213, -3.597, 21.685], [-13.409, -4.1, 21.685], [-15.73, 0.931, 21.685], [-9.688, 2.04, 23.993], [-13.17, -2.488, 23.993], [-8.527, -0.475, 23.993], [-10.849, 4.556, 23.993], [-12.01, -5.003, 23.993], [-14.331, 0.028, 23.993], [-14.912, -4.752, 23.993], [-11.429, -0.224, 23.993], [-6.786, 1.789, 23.993], [-16.072, -2.236, 23.993], [-10.268, -2.739, 23.993], [-12.59, 2.292, 23.993]]}, "run_times": ["search of a film's placings with PET-MAD (120 atoms): 57 s on 16 vCPUs (Intel Xeon).", "r²SCAN+rVV10 relaxation of a slab, 5 runs (48 to 120 atoms): 37 to 512 s each on 16 vCPUs (AMD EPYC, Intel Xeon)."]}